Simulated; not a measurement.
{"defect": "interstitial H", "place": "1.8 Å into the amorphous GeO₂ from interface 2, Ge(110) under GeO₂", "stack": "GeO₂ on Ge(110)", "series": ["interstitial H in a stack of GeO₂ on Ge(110), by its depth at interface 2, Ge(110) under GeO₂"], "model": "The clean cell has 202 atoms and is 11.4 × 12.0 Å in the plane. It repeats 16 Å of Ge and 12 Å of amorphous GeO₂, with no vacuum. In the plane the Ge has r²SCAN's lattice constant (a = 5.677 Å). The film is one small, fully bonded network of about 3.7 g/cm³, which stands in for the glass. The channel's atoms with one, two and three bonds to O number 10, 0 and 1 at interface 1, and 10, 0 and 1 at interface 2. The cell is one of 48 networks that were annealed by switching bonds under a model of springs, with four H atoms on chosen sorts of site. The learned potential PET-MAD relaxed the lowest, and r²SCAN chose among eight for a low energy, a clean gap, a small field in the channel and a usual density. The cell was aged until 47 anneals and pushes with PET-MAD proposed nothing that r²SCAN put 0.01 eV lower. r²SCAN then relaxed its atoms and its period. A real interface has many local structures, and this is only one.", "method": "Plane-wave PAW DFT in our DFT code, with waves that fade out about a cutoff of 510 eV and end at 561, the one k-point (¼, ¼, ¼) and 0.01 eV of Gaussian smearing. The meta-GGA r²SCAN and the screened hybrid HSE06 each relaxed all the atoms, at a fixed lattice. The learned potential PET-MAD, which knows no charge, relaxed 70 starts near this site and proposed 32 forms. Rough neutral single points, and then the relaxed states' orbitals, suggested which charges could be stable with the Fermi level between about -1.6 and 1.8 eV on HSE06's scale below. No charge past ±4 was tried, nor past ±2 in a cell that differs from the clean one only by an O atom or an added H. r²SCAN relaxed the likeliest forms, and some that were built by rule, with the charge +1, 0 or −1. In each charge that it held, it also relaxed any new form among the lowest two that another learned potential found from those forms and 32 or more distortions. That search had two rounds, whose starts and forms are counted together, repeats included. The second had more and other distortions, and handed up to twice as many forms to r²SCAN. HSE06 relaxed the lowest of them and further starts, with the charge +1, 0 or −1. Each charge's lowest state was then solved again, in every functional, with a free spin and a search for lower electronic states. A charge counts only if it stays at the defect. Its periodic images are removed by this study's own solution of Komsa and Pasquarello's model, with a Gaussian charge and a fitted dipole between layers of calculated permittivity, lined up at the far atoms. As a check, HSE06 relaxed each state again in a cell of twice the area, without that search. A layer's band edges are calculated apart, in the same functional on a k-mesh, and lined up by the potential at its inner atoms. They are the bulk material's, and lack a thin layer's confinement, though a monolayer's are those of the lone sheet. A crystal's have r²SCAN's shift from spin–orbit coupling, which nothing else has, and a glass's lie in the tails of its bands. No energy has vibrations or temperature.", "known_errors": "Against 10 measured levels of dangling bonds at Si and SiC under SiO₂, HSE06 was 0.58 eV off on average (28% of the gap). That failed our check, as it did no better between like cases than predicting no change. On Si its +1/0 levels were on average 0.31 eV too low (28%), and its 0/−1 levels 0.13 eV too high (12%). On SiC those of a C adatom over a second-layer C, which may not be the measured centre, were 2.01 eV too high (62%). Against 46 measured levels of main-group defects in bulk crystals, placed in the middle of such stacks' channels, HSE06 gave a value for 43, and was 0.13 eV off on average (7% of the gap). That missed our marks, but beat predicting no change between like cases. Against 24 measured levels of transition metals placed likewise, HSE06 was 0.18 eV off on average (13% of the gap). That passed our check. Against 9 measured levels in insulators, which are less surely assigned, HSE06 gave a value for 7, and was 0.54 eV off on average (8% of the insulator's calculated gap), mostly too low. That missed our marks, but beat predicting no change between like cases. Against 36 measured valence offsets at insulators, HSE06 was 0.73 eV off on average (36% of their size), mostly too low. That missed our marks, but beat predicting no change between like cases. HSE06's isotropic hyperfine couplings were a median of 22% from 9 measured ones. That missed our marks, but beat predicting no change between like cases. This stack's HSE06 barrier for holes from Ge into amorphous GeO₂, as a mean over its interfaces, is 0.70 eV (17%) under the median of 3 laboratories' measurements, which span 0.9 eV. A 4×4 k-mesh moved r²SCAN's formation energies of seven defects by up to 0.03 eV (about 1%) in a stack on Si that is 12 Å wide, and a Si vacancy's by 0.18 eV (about 5%) in one of 11 Å. The search for forms had one round unless the method says two, and it can miss a lower one, above all in a glass. After one round, a harder search put some charge over 0.1 eV lower in r²SCAN in 18 of 70 random defects, by 0.55 eV on average (19% of those formation energies) and up to 1.3. After two, a third round did so in 8 of 50 others, by 0.47 eV on average (23% of those formation energies) and up to 1.0. A state with fewer than two unpaired electrons had our DFT code's light search for lower electronic states, and its standard one lowered none of 180 such states. In 139 defects, VASP's r²SCAN levels on the same structures differed by 0.02 eV on average (0.8% of the first layer's HSE06 gap).", "notes": ["In charge +1 the atoms ended in different forms in HSE06 and r²SCAN, so part of their difference is one of structure.", "In HSE06's charge 0 and −1 the H is no atom or hydride, but still a proton on an anion, and each electron beyond charge +1 lies on the stack's own atoms beside it.", "The defect may have further levels in its own layer's wider gap, since a charge whose orbital lies in the bands of Ge can't be kept on it here.", "In charge +1 it lies 0.2 Å into the amorphous GeO₂ from interface 2, Ge(110) under GeO₂.", "At a level outside the gap of Ge, one of the two charges would in time give its carrier to those bands. It stays at the defect here, since this thin cell's gap is wider or its own atoms hold it."], "conventions": "Edges, levels and orbitals count from each functional's own valence edge of Ge, where that layer comes nearest to the defect. A formation energy has the Fermi level there, and exchanges atoms with H₂ molecules. Atoms keep their numbers in the clean stack. The near atoms' places count from the defect's centre, with z across the layers. Each is at its periodic image nearest that, so a bond may cross the cell's edge. An IAO charge is an atom's charge in our DFT code's intrinsic atomic orbitals. A distortion includes any shift of whole layers against each other, which so small a cell can exaggerate.", "band_edges_eV": {"HSE06": {"Ge": {"valence": 0.0, "conduction": 0.67}, "amorphous GeO₂": {"valence": -3.38, "conduction": 1.81}}, "HISS": {"Ge": {"valence": 0.0, "conduction": 0.93}, "amorphous GeO₂": {"valence": -3.88, "conduction": 2.4}}, "TASK": {"Ge": {"valence": 0.0, "conduction": 0.73}, "amorphous GeO₂": {"valence": -2.96, "conduction": 2.27}}, "r²SCAN": {"Ge": {"valence": 0.0, "conduction": 0.26}, "amorphous GeO₂": {"valence": -2.71, "conduction": 1.23}}, "G₀W₀ from HSE06, in the bulk crystal, on HSE06's scale, with no like correction to the defect's levels": {"known_error": "G₀W₀'s edges aren't shown to be better than the hybrids'.", "Ge": {"valence": -0.51, "conduction": 0.27}}}, "lowest held charges as the Fermi level rises through the gap of Ge": {"HSE06": ["+1"], "HISS": ["+1"], "TASK": ["+1", "−1"], "r²SCAN": ["+1"]}, "charge_transition_levels": [{"charges": "+1/0", "eV": {"HSE06": 0.98, "HISS": 1.19, "TASK": 0.62, "r²SCAN": 0.71}, "against Ge": {"over the conduction edge": ["HSE06", "HISS", "r²SCAN"], "in the gap": ["TASK"]}, "in_HSE06": {"both_charges_can_be_the_lowest": false, "mass_weighted_distortion_angstrom_root_u": 10.6, "note": "The two charges differ in their bonds, so the distortion and any relaxation energy include that rebonding, which may have a barrier.", "from the edges of Ge, eV": {"over_valence": 0.98, "under_conduction": -0.31}, "from the edges of amorphous GeO₂, eV": {"over_valence": 4.35, "under_conduction": 0.83}, "at the fixed atoms of charge 0": {"vertical_level_eV": 0.16, "relaxation_energy_eV": 0.82}, "eV in a cell of twice the area": 0.99}}, {"charges": "+1/−1", "eV": {"HSE06": 0.77, "HISS": 0.98, "TASK": 0.49, "r²SCAN": 0.52}, "against Ge": {"over the conduction edge": ["HSE06", "HISS", "r²SCAN"], "in the gap": ["TASK"]}, "in_HSE06": {"both_charges_can_be_the_lowest": true, "mass_weighted_distortion_angstrom_root_u": 12.8, "note": "The two charges differ in their bonds, so the distortion and any relaxation energy include that rebonding, which may have a barrier.", "from the edges of Ge, eV": {"over_valence": 0.77, "under_conduction": -0.1}, "from the edges of amorphous GeO₂, eV": {"over_valence": 4.15, "under_conduction": 1.04}, "eV in a cell of twice the area": 0.79}}, {"charges": "0/−1", "eV": {"HSE06": 0.56, "HISS": 0.77, "TASK": 0.36, "r²SCAN": 0.32}, "against Ge": {"in the gap": ["HSE06", "HISS", "TASK"], "over the conduction edge": ["r²SCAN"]}, "in_HSE06": {"both_charges_can_be_the_lowest": false, "mass_weighted_distortion_angstrom_root_u": 7.0, "from the edges of Ge, eV": {"over_valence": 0.56, "under_conduction": 0.11}, "from the edges of amorphous GeO₂, eV": {"over_valence": 3.94, "under_conduction": 1.25}, "at the fixed atoms of charge −1": {"vertical_level_eV": -0.01, "relaxation_energy_eV": 0.57}, "eV in a cell of twice the area": 0.6}}], "U = E(q+1) + E(q−1) − 2E(q), in eV, by q": {"0": {"HSE06": -0.42, "HISS": -0.42, "TASK": -0.26, "r²SCAN": -0.39}}, "charge_states": [{"charge": "+1", "formation_energy_eV": {"HSE06": -0.21, "HISS": -0.38, "r²SCAN": 0.05}, "in_HSE06": {"net_spin_moment_mu_B": 0, "atoms": [{"atom": "H203", "bonds_angstrom": {"O140": 1.022}, "iao_charge": 0.38}], "new_bonds_angstrom": {"Ge111–O166": 2.22, "O140–H203": 1.02}, "largest_move_of_a_host_atom_angstrom": {"within 5 Å": 0.54, "beyond": 0.37}, "included_correction_for_periodic_images_eV": 0.1, "near_atoms_angstrom": {"O141": [-0.28, 0.65, 0.98], "Ge131": [1.08, 1.55, 0.41], "O198": [0.87, -1.24, -1.35], "O166": [2.43, 0.45, -0.03], "Ge115": [-0.72, -1.54, -2.03], "Ge111": [2.15, -1.74, -0.29], "O183": [1.78, -1.57, 1.46], "O161": [0.8, 2.49, -1.03], "O154": [-1.84, -2.03, -0.78], "Ge10": [-1.12, 0.66, 2.58], "O172": [-1.3, -0.09, -2.81], "H203": [0.77, -2.66, 1.6], "O152": [-3.24, 0.38, -0.2], "O138": [1.58, 2.63, 1.68], "Ge106": [-3.35, -1.35, -0.21], "O153": [-2.15, 2.45, -1.67], "O140": [0.25, -3.54, 1.57], "Ge2": [-2.4, -1.44, 2.75]}}, "change of HSE06's formation energy in a cell of twice the area, eV": 0.0, "higher_forms_without_the_electronic_search": {"r²SCAN": [{"eV_higher": 0.05, "net_spin_moment_mu_B": 0, "new_bonds_angstrom": {"Ge111–O166": 2.13, "O183–H203": 1.06}}, {"eV_higher": 0.12, "net_spin_moment_mu_B": 0, "new_bonds_angstrom": {"O183–H203": 1.01}}, {"eV_higher": 0.25, "net_spin_moment_mu_B": 0, "new_bonds_angstrom": {"O141–H203": 0.99}}, {"eV_higher": 1.0, "net_spin_moment_mu_B": 0, "new_bonds_angstrom": {"Ge2–H203": 1.7, "Ge5–H203": 1.67}, "broken_bonds_angstrom": {"Ge2–Ge5": 3.23}}, {"eV_higher": 1.14, "net_spin_moment_mu_B": 0, "new_bonds_angstrom": {"Ge2–H203": 1.68, "Ge10–H203": 1.64}, "broken_bonds_angstrom": {"Ge2–Ge10": 3.29}}]}}, {"charge": "0", "formation_energy_eV": {"HSE06": 0.77, "HISS": 0.8, "r²SCAN": 0.76}, "in_HSE06": {"net_spin_moment_mu_B": 1, "atoms": [{"atom": "H203", "bonds_angstrom": {"O141": 0.974}, "iao_charge": 0.39}, {"atom": "Ge10", "bonds_angstrom": {"Ge12": 2.436, "Ge21": 2.447, "Ge2": 2.451}, "bond_angles_degrees": [103.3, 105.4, 112.9], "iao_charge": 0.07, "iao_charge_in_the_clean_stack": 0.46}, {"atom": "O141", "bonds_angstrom": {"H203": 0.974, "Ge131": 1.746}, "bond_angles_degrees": [106.8], "iao_charge": -0.74, "iao_charge_in_the_clean_stack": -0.79}], "new_bonds_angstrom": {"O141–H203": 0.97}, "broken_bonds_angstrom": {"Ge10–O141": 2.47}, "largest_move_of_a_host_atom_angstrom": {"within 5 Å": 0.59, "beyond": 0.3}, "hirshfeld_spins": {"Ge10": 0.4, "O141": 0.08}, "hyperfine_couplings_MHz": [{"atom": "Ge10", "isotope": "Ge-73", "isotropic": -273.6, "principal_values": [-311.8, -254.5, -254.4]}, {"atom": "O141", "isotope": "O-17", "isotropic": -121.4, "principal_values": [-143.4, -110.6, -110.2]}, {"atom": "Ge33", "isotope": "Ge-73", "isotropic": -35.2, "principal_values": [-39.4, -33.6, -32.7]}, {"atom": "Ge21", "isotope": "Ge-73", "isotropic": -13.4, "principal_values": [-16.7, -12.6, -10.9]}], "localised_orbitals": [{"eV": 0.15, "spin": "up", "filling": 1.0, "share_on_the_near_atoms": 0.47, "largest_shares": {"Ge10": 0.31, "O141": 0.07, "Ge21": 0.06, "Ge2": 0.05}}], "included_correction_for_periodic_images_eV": 0.0, "near_atoms_angstrom": {"H203": [0.0, 0.0, 0.0], "O141": [-0.19, 0.86, 0.42], "O198": [0.71, -1.27, -1.17], "Ge131": [1.23, 1.85, 0.21], "O183": [1.78, -1.42, 1.4], "O166": [2.57, 0.78, -0.15], "Ge115": [-0.77, -1.55, -2.08], "Ge111": [2.06, -1.95, -0.25], "Ge10": [-1.11, 0.62, 2.69], "O154": [-1.98, -2.09, -0.95], "O172": [-1.28, -0.04, -2.82], "O152": [-3.16, 0.38, -0.25], "O161": [0.98, 2.89, -1.17], "O138": [1.53, 2.76, 1.65], "O153": [-2.07, 2.54, -1.61], "Ge106": [-3.41, -1.34, -0.25], "Ge2": [-2.38, -1.48, 2.74], "Ge12": [-2.52, 2.59, 2.94], "Ge21": [0.22, 0.62, 4.75]}}, "change of HSE06's formation energy in a cell of twice the area, eV": 0.01, "higher_forms_without_the_electronic_search": {"r²SCAN": [{"eV_higher": 0.55, "net_spin_moment_mu_B": 1, "new_bonds_angstrom": {"Ge5–H203": 1.53}, "broken_bonds_angstrom": {"Ge2–Ge5": 2.86}}, {"eV_higher": 0.92, "net_spin_moment_mu_B": 1, "new_bonds_angstrom": {"Ge2–H203": 1.53}, "broken_bonds_angstrom": {"Ge2–Ge24": 3.52}}]}}, {"charge": "−1", "formation_energy_eV": {"HSE06": 1.33, "HISS": 1.57, "r²SCAN": 1.09}, "in_HSE06": {"net_spin_moment_mu_B": 0, "atoms": [{"atom": "H203", "bonds_angstrom": {"O141": 0.975}, "iao_charge": 0.34}, {"atom": "Ge10", "bonds_angstrom": {"Ge21": 2.425, "Ge12": 2.438, "Ge2": 2.445}, "bond_angles_degrees": [100.2, 100.8, 106.7], "iao_charge": -0.24, "iao_charge_in_the_clean_stack": 0.46}, {"atom": "O141", "bonds_angstrom": {"H203": 0.975, "Ge131": 1.727}, "bond_angles_degrees": [108.9], "iao_charge": -0.77, "iao_charge_in_the_clean_stack": -0.79}], "new_bonds_angstrom": {"O141–H203": 0.98}, "broken_bonds_angstrom": {"Ge10–O141": 3.03}, "largest_move_of_a_host_atom_angstrom": {"within 5 Å": 1.28, "beyond": 0.45}, "localised_orbitals": [{"eV": 0.04, "spin": "both", "filling": 1.0, "share_on_the_near_atoms": 0.45, "largest_shares": {"Ge10": 0.25, "H203": 0.08, "Ge2": 0.06, "Ge12": 0.06}}], "included_correction_for_periodic_images_eV": 0.05, "near_atoms_angstrom": {"O141": [-0.17, 0.68, -0.28], "H203": [-0.59, 0.44, 0.57], "Ge131": [1.19, 1.7, 0.03], "O198": [1.04, -1.5, -1.56], "Ge115": [-0.64, -1.47, -2.05], "O183": [1.81, -1.35, 1.3], "O166": [2.61, 0.74, -0.34], "O154": [-1.78, -1.95, -0.81], "Ge10": [-1.02, 0.62, 2.62], "Ge111": [2.17, -1.94, -0.32], "O172": [-1.19, -0.02, -2.88], "O152": [-3.15, 0.42, -0.21], "O138": [1.45, 2.5, 1.57], "O161": [1.05, 2.93, -1.2], "Ge106": [-3.29, -1.32, -0.18], "O153": [-2.03, 2.56, -1.61], "Ge2": [-2.37, -1.41, 2.83], "Ge12": [-2.53, 2.5, 3.0], "Ge21": [0.16, 0.6, 4.74]}}, "change of HSE06's formation energy in a cell of twice the area, eV": 0.05, "higher_forms_without_the_electronic_search": {"r²SCAN": [{"eV_higher": 0.28, "net_spin_moment_mu_B": 0, "new_bonds_angstrom": {"Ge5–H203": 1.53}}, {"eV_higher": 0.33, "net_spin_moment_mu_B": 0, "new_bonds_angstrom": {"Ge2–H203": 1.53}, "broken_bonds_angstrom": {"Ge2–Ge24": 3.18}}, {"eV_higher": 0.57, "net_spin_moment_mu_B": 0, "new_bonds_angstrom": {"Ge10–H203": 1.55}}, {"eV_higher": 0.8, "net_spin_moment_mu_B": 0, "new_bonds_angstrom": {"Ge110–H203": 1.62}}, {"eV_higher": 0.97, "net_spin_moment_mu_B": 0, "new_bonds_angstrom": {"Ge111–H203": 1.52}}]}}], "agreement_of_the_functionals": {"formation_energies_of_one_sign": "2 of 3"}, "run_times": ["r²SCAN relaxation in our DFT code (202 atoms): 109 s on 16 vCPUs (AMD EPYC).", "search of the defect's forms with the learned potential PET-MAD, 2 runs (203 atoms): 182 to 247 s each on 16 vCPUs (Intel Xeon).", "r²SCAN single point with a search for lower states in our DFT code (202 atoms): 102 s on 32 vCPUs (AMD EPYC).", "r²SCAN rough single points on the proposed forms in our DFT code, 5 runs (203 atoms): 168 to 228 s each on 16 vCPUs (AMD EPYC 9755, Intel Xeon 6975P-C).", "r²SCAN relaxation in our DFT code, 31 runs (202 to 203 atoms): 12 to 30 s each on one H100.", "relaxations with a learned potential, and not DFT, 6 runs (203 atoms): 5 to 19 s each on one shared H100.", "r²SCAN single point with a search for lower states in our DFT code, 3 runs (203 atoms): 13 to 16 s each on one H100.", "HSE06 relaxation in our DFT code (202 atoms): 318 s on 32 vCPUs (AMD EPYC).", "HSE06 single point with a search for lower states in our DFT code (202 atoms): 50 s on one H200.", "HSE06 relaxation in our DFT code, 7 runs (203 to 405 atoms): 19 to 141 s each on one H100.", "HSE06 single point with a search for lower states in our DFT code, 5 runs (203 atoms): 46 to 50 s each on one H100.", "HISS single point with a search for lower states in our DFT code, 3 runs (203 atoms): 58 to 60 s each on one H100.", "HISS single point with a search for lower states in our DFT code (202 atoms): 68 s on one H200.", "TASK single point with a search for lower states in our DFT code, 3 runs (203 atoms): 13 to 17 s each on one H100.", "TASK single point with a search for lower states in our DFT code (202 atoms): 105 s on 32 vCPUs (AMD EPYC).", "HSE06 relaxation in our DFT code (404 atoms): 1,584 s on 60 vCPUs (AMD EPYC)."]}